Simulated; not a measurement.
{"formula": "Zr2InAl2", "space_group": "P4/mbm", "property": "orbital make-up of the electronic states", "method": {"name": "r²SCAN, with Löwdin's projections of the states", "program": "our DFT code", "known_error": "In our tests on 61 crystals, our DFT code and VASP agreed within 0.05 eV on a centre and 1 point on a share nine times in ten, but another choice of orbitals often changes a share by 10 to 60% of itself, and typically moves a centre by 0.1 eV, or by 0.3 for an early metal's d and 0.7 for a metal's p."}, "notes": ["Our DFT code projects the states on free atoms' orbitals, made orthogonal by Löwdin's method, and our own script averages over energy, so counts and shares are approximate.", "A shell's centre is the mean energy of the middle 80% of its filled states, over all its element's atoms, and its marks are the means around their 10% and 90% points. Its count includes its share of the bonds, so a formally empty shell has one too.", "Energies are from the Fermi level, and states are counted down to −17 eV. A shell may have gaps between its marks, so its centre is a mean and needn't be a level. Weight in a distant band can pull a mark far out, and the centre too.", "Densities of states are of both spins, and are converged to about 5%, except beside narrow peaks and in dips. Those at the Fermi level are averaged over about 0.1 eV, so beside a steep edge they take in its tail.", "The rest of the states lies in shells that aren't named, such as most elements' outer s, or in no orbital, as between the atoms. Most metals' empty p shells aren't projected on, so their neighbours' counts and shares take in part of that weight.", "These states are calculated without spin–orbit coupling, which would split In 5p."], "structure": {"cell": {"a": 7.025, "c": 4.039}, "sites": [["Zr", "4g", 0.1744, 0.6744, 0], ["In", "2b", 0, 0, 0.5], ["Al", "4h", 0.3751, 0.8751, 0.5]], "relaxed_in": "r²SCAN", "starting_structure": "a calculated one from the Alexandria database"}, "values": {"filled_shells": {"Zr 4d": {"electrons_per_atom": 3.2, "centre_eV": -1.96, "lower_mark_eV": -5.1, "upper_mark_eV": -0.5}, "In 5s": {"electrons_per_atom": 0.9, "centre_eV": -6.85, "lower_mark_eV": -8.7, "upper_mark_eV": -3.3}, "In 5p": {"electrons_per_atom": 2.3, "centre_eV": -3.31, "lower_mark_eV": -6.7, "upper_mark_eV": -1.2}, "Al 3p": {"electrons_per_atom": 2.3, "centre_eV": -3.04, "lower_mark_eV": -7.0, "upper_mark_eV": -1.0}}, "states_at_the_fermi_level_per_eV_per_atom": 0.4, "mean_states_per_eV_per_atom_in_ranges_from_the_fermi_level": {"−1.5 to 0 eV": 0.5, "−0.3 to 0 eV": 0.38, "0 to 0.3 eV": 0.6, "0 to 1.5 eV": 0.64}, "shares_at_the_fermi_level_percent": {"Zr 4d": 73, "Al 3p": 14, "In 5p": 6, "In 5s": 1, "the rest": 5}, "states_at_the_fermi_level_per_eV_per_atom_of_its_element": {"Zr 4d": 0.73, "In 5s": 0.028, "In 5p": 0.13, "Al 3p": 0.14}}, "ground_state": {"method": "r²SCAN", "program": "our DFT code", "energy_above_hull_meV_per_atom": 99, "magnetic_order": "none"}, "notes_on_the_results": {"notes": ["Within 1.5 eV of the Fermi level the density of states, per eV and atom and averaged over about 0.1 eV, is highest (1.11) at +0.80 eV. It stays above half of that from +0.12 to +0.97 eV. Within 1.5 eV of the Fermi level it is lowest (0.23) at +1.25 eV."]}, "run_times": {"this_property": ["Our DFT code, r²SCAN single point with density of states (10 atoms, 225 k-points, 1,600-point k-mesh for the density of states): 32 s on 16 vCPUs (Intel Xeon)."]}}